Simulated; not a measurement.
{"formula": "BaSnO3", "space_group": "Pm-3m", "property": "electric field gradients and quadrupole couplings", "method": {"name": "r²SCAN", "program": "dft", "known_error": "In our tests on 74 crystals, 83 quadrupole couplings of various elements lay typically 10% from the measured ones, and within 25% four times in five, though small ones can be far off."}, "notes": ["The gradients are for atoms at rest. Vzz is the tensor's principal value of largest size. A coupling is the size of eQVzz/h, for the isotope's tabulated quadrupole moment Q (Stone, IAEA, INDC(NDS)-0833, 2021).", "Spin–orbit coupling is left out, which can move the gradients at and beside Sn. In our tests it moved some heavy elements' by next to nothing, and Bi's in Bi₂Se₃ by over half.", "The remaining notes are on the crystal's structure and ground state.", "The gap of an oxide of Zn, Cd, In or tetravalent Sn in r²SCAN is often half the real one."], "values": {"sites": {"Ba": {"Vzz_1e21_V_per_m2": 0.0}, "Sn": {"Vzz_1e21_V_per_m2": 0.0}, "O": {"Vzz_1e21_V_per_m2": 10.5, "asymmetry": 0.0, "Vzz_axis": "along ⟨100⟩ (towards a neighbouring Sn)", "isotope": "17O", "quadrupole_coupling_size_MHz": 6.52, "highest_NQR_line_MHz": 1.96}}}, "structure": {"cell": {"a": 4.131}, "sites": [["Ba", "1a", 0, 0, 0], ["Sn", "1b", 0.5, 0.5, 0.5], ["O", "3c", 0, 0.5, 0.5]], "relaxed_in": "r²SCAN", "starting_structure": "a measured one from the Crystallography Open Database"}, "measured": ["The measured quadrupole coupling of its O atoms is 6.1 MHz, for ¹⁷O, by nuclear magnetic resonance (quoted by Kinyanjui et al., Journal of Materials Chemistry A, 2016)."], "ground_state": {"method": "r²SCAN", "program": "dft", "energy_above_hull_meV_per_atom": 0, "magnetic_order": "none"}, "notes_on_the_results": {"notes": ["By Löwdin's projections, O's p orbital along the axis of Vzz holds 1.52 electrons, and the two across it 1.78 each on average. These counts move charge from anions to cations, so they compare only between sites with like neighbours, and to about 0.03 electron. They can explain a change of tens of percent in a gradient, but no smaller one."]}, "run_times": {"this_property": ["r²SCAN single point with electric field gradients (5 atoms, 9×9×9 k-mesh): 4 s on 4 vCPUs (Intel Xeon).", "r²SCAN single point (5 atoms, 9×9×9 k-mesh): 4 s on 4 vCPUs (Intel Xeon).", "Together these used 32 vCPU-seconds."]}}